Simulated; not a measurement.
{"formula": "RbPtPaSe3", "space_group": "Cmcm", "property": "spin–orbit splittings at the band edges", "method": {"name": "r²SCAN with spin–orbit coupling", "program": "dft", "known_error": "In our tests on 11 semiconductors with no atom heavier than tellurium, r²SCAN's split-off energies were typically 5% under the measured ones (in Carrier and Wei, arXiv:cond-mat/0403409), while its gaps are usually too narrow, and its spin splittings have had only one test against measurement (Sakano et al., arXiv:1205.3005)."}, "notes": ["The bands, and so the gap, were made self-consistent with spin–orbit coupling, with no atom moved.", "The crystal has an inversion, which with time reversal keeps every level twofold, so no band's spins are split.", "Coordinates of k are in the reciprocal axes of the conventional cell.", "The remaining notes are on the crystal's structure and ground state.", "Few compounds of Pa have been made, so a missing competing phase is likelier than usual.", "The ground state's two gaps alone don't show whether spin–orbit coupling has inverted the bands.", "With spin–orbit coupling a gap in r²SCAN+rVV10 is usually too narrow, unless the bands are inverted, so it needn't be nearer the real one than the gap without."], "caution": "Some of these results are doubtful; see the notes after them.", "values": {"r²SCAN_gap_without_the_coupling_eV": 0.48, "r²SCAN_gap_with_the_coupling_eV": 0.33, "valence_top_at": "zone-boundary point k = (0, 1, 0)", "conduction_bottom_at": "near k = (0.5, 0.17, 0.33)", "valence_spin_splitting_meV": 0, "valence_spin_splitting_coefficient_α_eV_Å": 0, "conduction_spin_splitting_meV": 0, "conduction_spin_splitting_coefficient_α_eV_Å": 0}, "structure": {"cell": {"a": 4.059, "b": 15.236, "c": 10.317}, "sites": [["Rb", "4c", 0, 0.2501, 0.25], ["Pt", "4c", 0, 0.5288, 0.25], ["Pa", "4a", 0, 0, 0], ["Se", "4c", 0, 0.9285, 0.25], ["Se", "8f", 0, 0.3735, 0.5519]], "relaxed_in": "r²SCAN+rVV10", "starting_structure": "a calculated one from the Alexandria database"}, "ground_state": {"method": "r²SCAN+rVV10", "program": "dft", "energy_above_hull_meV_per_atom": 10, "magnetic_order": "none"}, "notes_on_the_results": {"notes": ["In so narrow a gap the coupling may have inverted the bands, which this calculation doesn't check.", "Without the coupling, neither edge is a threefold level that lies clear of the other bands, so no split-off energy is given.", "The remaining notes are on the crystal's structure and ground state.", "In r²SCAN+rVV10, a gap as narrow as this crystal's is often half the real one, or less."]}, "run_times": {"this_property": ["r²SCAN single point, 2 runs (12 atoms): 17 s (48 k-points) and 28 s (120 k-points) on 4 vCPUs (Intel Xeon).", "r²SCAN single point with band energies (12 atoms, 80 k-points, bands at 100 k-points): 25 s on 16 vCPUs (Intel Xeon).", "r²SCAN single point with band energies (12 atoms, 80 k-points, bands at 18 k-points): 45 s on 4 vCPUs (Intel Xeon).", "r²SCAN+SOC single point with band energies (12 atoms, 81 k-points, with a search for the band edges over many further k-points): 28 s on 16 vCPUs (Intel Xeon).", "Together these used 20 vCPU-minutes."]}}